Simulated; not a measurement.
{"formula": "La3AlSe6", "space_group": "Cmc2_1", "property": "spin–orbit splittings at the band edges", "method": {"name": "r²SCAN with spin–orbit coupling", "program": "dft", "known_error": "In our tests on 11 semiconductors with no atom heavier than tellurium, r²SCAN's split-off energies were typically 5% under the measured ones (in Carrier and Wei, arXiv:cond-mat/0403409), while its gaps are usually too narrow, and its spin splittings have had only one test against measurement (Sakano et al., arXiv:1205.3005)."}, "notes": ["The bands, and so the gap, were made self-consistent with spin–orbit coupling, with no atom moved.", "Coordinates of k are in the reciprocal axes of the conventional cell.", "The remaining notes are on the crystal's structure and ground state.", "The gap in r²SCAN+rVV10 is typically 20 to 30% too narrow, by our tests."], "values": {"r²SCAN_gap_without_the_coupling_eV": 2.2, "r²SCAN_gap_with_the_coupling_eV": 2.18, "valence_top_at": "near k = (0, 0.92, 0)", "conduction_bottom_at": "zone-boundary point k = (0, 1, 0)", "valence_spin_splitting_meV": 5, "valence_spin_splitting_coefficient_α_eV_Å": 0.07, "conduction_spin_splitting_meV": 0, "conduction_spin_splitting_coefficient_α_eV_Å": "under 0.05"}, "structure": {"cell": {"a": 11.627, "b": 14.387, "c": 6.975}, "sites": [["La", "4a", 0, 0.1023, 0], ["La", "8b", 0.1838, 0.3998, 0.0842], ["Al", "4a", 0, 0.3016, 0.6285], ["Se", "4a", 0, 0.2821, 0.2888], ["Se", "4a", 0, 0.4577, 0.7604], ["Se", "8b", 0.1613, 0.0272, 0.2925], ["Se", "8b", 0.163, 0.2379, 0.79]], "relaxed_in": "r²SCAN+rVV10", "starting_structure": "a calculated one from the Alexandria database"}, "ground_state": {"method": "r²SCAN+rVV10", "program": "dft", "energy_above_hull_meV_per_atom": 24, "magnetic_order": "none"}, "notes_on_the_results": {"notes": ["Without the coupling, the valence edge at the zone-boundary point k = (0, 1, 0) has three levels within 213 meV. With it, the second pair of levels there lies 156 meV lower than the first, and the third 256 meV lower. The closest fit to one threefold level has a split-off energy of 118 meV. That doesn't count as a value, since without the coupling another level lies only 167 meV beyond them, and may be among those pairs.", "Without the coupling, the conduction edge isn't a threefold level that lies clear of the other bands, so it gets no split-off energy.", "Spins at the valence edge: the band's two branches lie 5.0 meV apart. The edge lies 0.036 Å⁻¹ from the zone-boundary point k = (0, 1, 0), where time reversal makes them meet, and 1.5 meV higher than the band there. Near that point they part by 2αk, with a linear coefficient α of 0.07 eV Å along [0 1 0], 0.06 along [1 0 0], and next to nothing at right angles to both. The spins circle round the point at right angles to k, in Rashba's pattern. Their component along any one axis makes up at most 57% of their squared length, with each direction of k weighted by its splitting squared. Rashba's pattern makes up 99% of the spins' squared length, with the same weights.", "Spins at the conduction edge: the band's two branches lie within 1 meV of each other. Near the zone-boundary point k = (0, 1, 0) they have no splitting that is linear in k, or one with a coefficient under 0.05 eV Å. The fit gives about 0.031, which is too small to be resolved here."]}, "run_times": {"this_property": ["r²SCAN single point, 2 runs (20 atoms): 20 s (16 k-points) and 43 s (64 k-points) on 4 vCPUs (AMD EPYC).", "r²SCAN single point with band energies, 2 runs (20 atoms, 16 k-points): 23 s (bands at 26 k-points) and 32 s (bands at 46 k-points) on 16 vCPUs (AMD EPYC).", "r²SCAN+SOC single point with band energies (20 atoms, 16 k-points, with a search for the band edges over many further k-points): 3.4 min on 16 vCPUs (AMD EPYC).", "Together these used 74 vCPU-minutes."]}}